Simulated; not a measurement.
{"step": "Ta((CH3)3CN)(N(CH3)2)2N* → Ta((CH3)3CN)(N(CH3)2)2* + N*", "face": "ε-TaN(10-11)", "about": "Part of a network of reactions for the thermal atomic layer deposition of TaN on itself. The slab was cut from the crystal at rev-vdW-DF2's lattice (a = 5.210, c = 2.913 Å), and is 9.2 Å thick, with its lowest 58% of atoms held and N outermost. In rev-vdW-DF2 it had the lowest surface energy of 12 endings with the film's own formula, of 4 low-index faces that aren't polar, each in its smallest cell. In rev-vdW-DF2's tests of this slab with Cl, CO and an adatom, a finer k-mesh than the energies' moved an energy of adsorption by up to 0.02 eV (0.7%), a wider cell (where the site was the same) by 0.006 eV (0.3%), and more held layers by 0.03 eV (1.1%), where the percentages are of those energies' mean size. Vibrations are taken on a rigid slab, so by the reduced mass the stretch of a bond to one of its N, other than H's, can be a quarter or more too low. The film is taken to be this form of the crystal, though it may grow in another, or be amorphous.", "method": "Plane-wave PAW DFT in our DFT code. rev-vdW-DF2 made the structures and vibrations, from starts that learned potentials proposed, and r²SCAN+rVV10, optB88-vdW and RPBE are single points on those structures. optB88-vdW is close kin to rev-vdW-DF2, so their agreement shows little, and RPBE has no dispersion, so it binds large fragments too weakly. A star marks what is adsorbed. Each fragment is alone in its cell on a clean face, where a film that grows is crowded and rough. Energies are electronic, with no zero-point energy unless they say so. The slab is Ta84N84, with its lowest 98 atoms held, in a cell of 1.96 nm² by 27.5 Å, with a dipole correction. Its k-mesh is 2×2 shifted for structures and 2×2 shifted for energies, which are extrapolated from a Gaussian smearing of 0.2 eV. Each energy had a search for lower electronic states. rev-vdW-DF2's also tested for a magnet, and the other methods have spin only where it found one. Wavenumbers are with the slab held still, so by the reduced mass the stretch of a bond to one of its atoms is too low, by up to about half where that atom is much the lighter. Reactants and products are each at their lowest found, and apart, from runs that aren't among those timed here. Atoms count as bonded within 1.22 times the sum of their covalent radii plus 0.1 Å, and hollows of different stacking aren't told apart.", "search": "The learned potential PET-MAD began 18 scans and 40 guesses with the bonds half made, and refined the lowest, which it also tried at 24 other places. Another learned potential climbed from 32 copies of the lowest tops. DFT tried 2 of the lowest paths, and a lower one may exist. Moves between sites and conformers are taken to be faster than the step. One calculator jumped between all these structures, which is the likely cause of any warning on its trajectory's energy.", "known_errors": ["Against 15 barriers of small molecules on Ru, Rh, Ir and NiAl, derived from measurements (three are those of functionals that match molecular beams, one of them RPBE), the mean absolute error was 0.41 eV (46% of the mean size) in rev-vdW-DF2, 0.50 (55%) in r²SCAN+rVV10, 0.35 (39%) in optB88-vdW and 0.16 (18%) in RPBE. On average rev-vdW-DF2 put the 7 from the gas 0.56 eV (77%) too low, the 5 splittings on the surface 0.29 eV (31%) too low and the 3 recombinations 0.28 eV (22%) too high. In rev-vdW-DF2, 29 differences between them of over 0.2 eV (0.87 on average) were 58% off, and 86% had the right sign. So rev-vdW-DF2 missed our pass mark (0.2 eV and 25%, with differences under 50% off and 85% right in sign). RPBE met it. Trends between faces are barely tested. No measured case had a halogen, a precursor or a large ligand, or was on Mo or a silicide.", "In all 26 whole reactions that were checked against tabulated enthalpies (of metal halides, carbonyls and RuO₄), all four methods put the way from the gaseous precursor to the film too far uphill, by a mean 1.6 to 1.9 eV a molecule (47% to 57% of the mean size). Their spread doesn't show this error, and how it's shared among the steps is unknown.", "A random 162 steps were searched again on PET-MAD alone, about three times as hard and from another seed. In rev-vdW-DF2 its top was over 0.1 eV lower (about 14% of a typical barrier) in 24, and that much higher in 11. Only 10 of the lower ones were converged saddles that lead to the products, and those were at most 0.5 eV lower.", "As a test of the program alone, VASP made r²SCAN+rVV10 single points on the same structures for 1099 steps of smaller fragments without spin. Its barriers differed from our DFT code's by a mean 0.004 eV (0.6% of their mean size), and by at most 0.03."], "outcome": "In DFT a rough band between a minimum of the reactants and one of the products showed no saddle above both, so the top is the highest minimum on it.", "top_above_the_reactants_eV": {"rev-vdW-DF2": 0.57, "r²SCAN+rVV10": 0.6, "optB88-vdW": 0.6, "RPBE": 1.0, "range": "0.43 eV, 62% of their mean size (0.03 eV without RPBE)"}, "reaction_energy_eV": {"rev-vdW-DF2": -0.24, "r²SCAN+rVV10": -0.32, "optB88-vdW": -0.27, "RPBE": 0.07, "range": "0.39 eV, 173% of their mean size (0.08 eV without RPBE)", "signs": "differ, but only by RPBE's"}, "rates": {"about": "By transition-state theory, at kT/h over the highest in free energy of the top and the two sides, with no tunnelling, diffusion or count of equivalent paths. Where two fragments meet, a constant is per site, and is to be multiplied by both coverages. The adsorbate's atoms vibrate harmonically on a rigid slab, with imaginary modes and those under 50 cm⁻¹ raised to that, which understates the entropy of what is loosely bound.", "°C": [200, 300, 400], "forward": {"rev-vdW-DF2_zero_point_change_to_the_top_eV": 0.05, "rev-vdW-DF2_prefactor_over_the_top_at_300_°C_per_s": "7.5e+11", "log10_rate_constant_per_s": {"rev-vdW-DF2": [5.2, 6.4, 7.3], "r²SCAN+rVV10": [5.0, 6.2, 7.1], "optB88-vdW": [5.0, 6.2, 7.1], "RPBE": [0.6, 2.6, 4.0], "range": [4.6, 3.8, 3.3], "range_without_RPBE": [0.2, 0.2, 0.2]}}, "backward": {"rev-vdW-DF2_zero_point_change_to_the_top_eV": 0.03, "rev-vdW-DF2_prefactor_over_the_top_at_300_°C_per_s": "4.7e+12", "log10_rate_constant_per_s": {"rev-vdW-DF2": [3.6, 5.3, 6.4], "r²SCAN+rVV10": [2.6, 4.4, 5.6], "optB88-vdW": [3.1, 4.8, 6.0], "RPBE": [2.3, 4.2, 5.5], "range": [1.3, 1.1, 0.9], "range_without_RPBE": [1.0, 0.9, 0.8]}}}, "in_rev-vdW-DF2": {"apart": {"Ta((CH3)3CN)(N(CH3)2)2N*": "Ta to 1 N and 2 Ta; N to 1 Ta; N to 2 Ta", "Ta((CH3)3CN)(N(CH3)2)2*": "Ta to 1 N and 4 Ta; N to 1 Ta (×2)", "N*": "N to 3 Ta"}, "along_the_path": {"before": {"eV_against_the_top_on_the_structures_mesh": -0.63, "parting_Ta1–N34_Å": 2.11, "bonded": "Ta to 2 N and 4 Ta; N to 1 Ta; N to 2 Ta"}, "top": {"eV_against_the_top_on_the_structures_mesh": 0.0, "parting_Ta1–N34_Å": 3.43, "bonded": "Ta to 2 N and 4 Ta; N to 1 Ta; C to 1 Ta; N to 3 Ta"}, "after": {"eV_against_the_top_on_the_structures_mesh": 0.0, "parting_Ta1–N34_Å": 3.43, "bonded": "Ta to 2 N and 4 Ta; N to 1 Ta; C to 1 Ta; N to 3 Ta"}}, "at_the_top": {"bonds_to_the_slab_Å": {"Ta1–N(s)": [2.09, 2.24], "Ta1–Ta(s)": [2.94, 3.16, 3.32, 3.56], "N15–Ta(s)": [2.09], "C21–Ta(s)": [2.79], "N34–Ta(s)": [1.97, 2.09, 2.56]}, "own_bonds_Å": {"C2–C6": 1.53, "C6–C7": 1.53, "C6–C11": 1.54, "Ta1–N15": 2.01, "C6–N15": 1.5, "Ta1–N20": 2.06, "C16–N20": 1.47, "N20–C21": 1.46, "Ta1–N29": 2.02, "C25–N29": 1.47, "N29–C30": 1.46}, "bader_charge_e": -1.07, "bader_charges_e": {"Ta1": 2.27, "C2": 0.0, "C6": 0.33, "C7": 0.01, "C11": 0.02, "N15": -1.31, "C16": 0.33, "N20": -1.09, "C21": 0.27, "C25": 0.32, "N29": -1.15, "C30": 0.3, "N34": -1.38}, "work_function_eV": {"clean": 4.27, "with_it": 3.62}, "d_band_centre_of_the_bonded_atoms_when_clean_eV": 0.9, "largest_move_of_a_slab_atom_Å": 0.25, "wavenumbers_cm-1": "50 62 69 77 107 114 121 130 132 144 164 179 183 192 216 221 238 254 263 265 281 287 291 298 314 324 358 374 376 381 390 431 485 506 532 550 597 604 771 891 894 900 925 927 941 1004 1008 1013 1030 1055 1060 1098 1112 1114 1118 1144 1179 1195 1208 1231 1321 1341 1346 1367 1377 1396 1403 1407 1414 1418 1420 1423 1429 1436 1439 1443 1449 1453 1453 1463 1464 2651 2704 2866 2880 2884 2885 2906 2924 2935 2935 2958 2969 2973 2998 3008 3017 3020 3023 3028 3043 3056", "structure_Å": "Ta1 0.00 0.00 1.25; C2 3.94 1.72 2.35; H3 4.60 1.46 1.51; H4 4.56 1.69 3.27; H5 3.57 2.75 2.22; C6 2.77 0.74 2.50; C7 3.30 -0.69 2.61; H8 3.81 -0.98 1.68; H9 4.02 -0.78 3.44; H10 2.47 -1.40 2.78; C11 2.03 1.12 3.79; H12 1.71 2.17 3.76; H13 1.14 0.49 3.94; H14 2.69 0.98 4.66; N15 1.84 0.82 1.33; C16 -0.59 -1.42 3.98; H17 -0.63 -0.36 4.26; H18 0.17 -1.91 4.62; H19 -1.57 -1.88 4.22; N20 -0.27 -1.57 2.56; C21 -0.40 -2.97 2.19; H22 -0.58 -3.62 3.06; H23 0.54 -3.39 1.72; H24 -1.30 -3.12 1.53; C25 -0.87 2.61 2.67; H26 0.08 2.94 2.24; H27 -0.82 2.70 3.78; H28 -1.66 3.31 2.32; N29 -1.21 1.24 2.29; C30 -2.51 0.88 2.84; H31 -2.51 1.03 3.94; H32 -2.76 -0.16 2.62; H33 -3.30 1.53 2.41; N34 -3.00 -1.49 0.49; Ta(s) -1.24 -0.87 -1.27; Ta(s) 2.09 -1.40 -0.91; Ta(s) -1.65 2.35 -0.86; N(s) -0.13 0.97 -0.77; Ta(s) 1.82 1.97 -0.42; N(s) 0.28 -1.64 -0.01; Ta(s) -0.21 -3.57 -0.53; Ta(s) -3.57 -3.11 -0.70; Ta(s) -3.87 0.01 -0.46"}}, "notes": ["Whatever has over nine atoms other than H is in a wider cell than the rest. Each energy is taken against its own cell's clean slab.", "Another path has a saddle in rev-vdW-DF2, at +0.68 eV from this top."], "run_times": ["a search for a fragment's poses with the learned potential PET-MAD (202 atoms): 2,939 s on 16 vCPUs (Intel Xeon).", "a search for a step's saddles with the learned potential PET-MAD (202 atoms): 3,057 s on 16 vCPUs (Intel Xeon).", "rev-vdW-DF2 search for a saddle and its ends in our DFT code, with the learned potential PET-MAD choosing the steps (202 atoms): 9,258 s on 16 vCPUs (Intel Xeon).", "rev-vdW-DF2 relaxation of a slab in our DFT code (168 atoms): 202 s on 16 vCPUs (Intel Xeon).", "a run of our DFT code that needed more memory, 2 runs (168 to 202 atoms): 312 to 424 s each on 16 vCPUs (AMD EPYC).", "rev-vdW-DF2 single point on a slab in our DFT code, with a search for lower electronic states, 2 runs (168 to 202 atoms): 890 to 1,542 s each on 32 vCPUs (AMD EPYC, Intel Xeon).", "r²SCAN+rVV10 single point on a slab in our DFT code, with a search for lower electronic states, 2 runs (168 to 202 atoms): 428 to 1,000 s each on 16 vCPUs (AMD EPYC, Intel Xeon).", "optB88-vdW single point on a slab in our DFT code, with a search for lower electronic states, 2 runs (168 to 202 atoms): 434 to 496 s each on 16 vCPUs (Intel Xeon).", "RPBE single point on a slab in our DFT code, with a search for lower electronic states, 2 runs (168 to 202 atoms): 232 to 431 s each on 16 vCPUs (Intel Xeon).", "rev-vdW-DF2 single point on a slab in our DFT code, with a search for lower electronic states (168 atoms): 192 s on 16 vCPUs (AMD EPYC).", "searches for saddles and their ends with a learned potential, and not DFT (202 atoms): 38 s on one shared H100.", "rev-vdW-DF2 force constants of an adsorbate by finite differences in our DFT code, 6 runs (202 atoms): 3,244 to 7,364 s each on 16 vCPUs (AMD EPYC, Intel Xeon)."]}